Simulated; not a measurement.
{"formula": "ZrF4", "space_group": "P4_2/m", "property": "vacancy", "of": {"defect": "Zr vacancy", "charge": 0}, "method": {"name": "r²SCAN supercell, relaxed in a fixed cell", "program": "dft", "known_error": "In 25 pure metals the vacancy's energy was 0.3 eV from the measured one on average and up to 1.1 eV off, and five vacancies other than O's in compounds with a gap were 0.2 to 1.1 eV too low; no alloy or metallic compound was checked, and of magnetic compounds only two oxides, whose O vacancies were 0.3 and 0.9 eV too high."}, "notes": ["It is in a supercell of 80 atoms that repeats every 11.1 Å.", "In the compound the chemical potential of Zr is at most its element's, and wherever it is lower, the vacancy costs less by as much.", "Only the neutral defect was calculated, though in a crystal with a gap a charged one may cost less.", "The remaining notes are on the crystal's structure and ground state.", "The gap of a halide in r²SCAN is typically 25 to 35% too narrow, by our tests."], "caution": "Some of these results are doubtful; see the notes after them.", "structure": {"cell": {"a": 7.917, "c": 7.73}, "sites": [["Zr", "8k", 0.1804, 0.3173, 0.2301], ["F", "4i", 0, 0.5, 0.2982], ["F", "4j", 0.1646, 0.4617, 0], ["F", "4j", 0.2082, 0.1715, 0], ["F", "4j", 0.3188, 0.8046, 0], ["F", "8k", 0.0597, 0.7886, 0.1928], ["F", "8k", 0.2968, 0.5638, 0.2871]], "relaxed_in": "r²SCAN", "starting_structure": "a measured one from the Crystallography Open Database"}, "values": {"formation_energy_with_its_atom_put_in_its_element_eV": 22.83, "element_as": "ω-Zr (space group P6/mmm, lower in r²SCAN than its usual form)", "change_of_net_moment_muB": 0.0}, "ground_state": {"method": "r²SCAN", "program": "dft", "energy_above_hull_meV_per_atom": 0, "magnetic_order": "none"}, "notes_on_the_results": {"notes": ["Those differ slightly, which adds to the error of any difference between the runs, and can by itself fail a check.", "With no atom moved, it would take 26.43 eV in a run without spin, and perhaps far less with spin.", "Relaxing moves the nearest atoms: 8 F by between 1.03 Å inwards and 0.71 Å outwards. That counts only the distance from the site, and the whole move is up to 2.60 Å. The distances that shorten by 0.4 Å or more, to under 3.6 Å, are 1 F–Zr from 5.11 to 2.65 Å, 1 F–F from 3.01 to 1.40 Å, 1 F–F from 2.47 to 1.41 Å, 1 F–Zr from 3.98 to 3.43 Å, 2 F–Zr from 4.29 to 3.53 Å, 1 F–F from 4.78 to 2.49 Å and 25 more, which may include new bonds.", "The crystal's gap in r²SCAN is 5.83 eV, and the vacancy leaves 4.0 empty states in it, about 3.8 eV above the valence band. Its filled levels lie up to about 0.1 eV above the valence band.", "A learned potential (PET-OMat) gave DFT its first guess. It also pushed the atoms around this vacancy to look for other minima, and the lowest that it reached in that way led DFT to a higher form. Ten further starting structures for DFT had a new bond or two between the vacancy's anions, or one anion moved into the empty site. One of the second kind gave the lowest form. Also relaxed: the same site from a pushed guess, 0.05 eV higher (its largest move is F's 1.50 Å and its shortest new contact is F–F at 1.40 Å); the same site from its first guess, 0.40 eV higher (its largest move is F's 1.51 Å and its shortest new contact is F–F at 1.42 Å); the same site from a starting structure with an anion in the empty site, 0.53 eV higher (its largest move is F's 1.31 Å and its shortest new contact is F–F at 1.41 Å); the same site from a starting structure with bonded anions, 0.67 eV higher; the same site from a starting structure with an anion in the empty site, 0.67 eV higher; the same site from a starting structure with bonded anions, 0.71 eV higher; the same site from a starting structure with bonded anions, 0.89 eV higher; the same site from the undistorted crystal, 0.92 eV higher; the same site from a starting structure with bonded anions, 1.57 eV higher."]}, "run_times": {"this_property": ["The learned potential PET-OMat, relaxations of a supercell with a vacancy (79 atoms, 1 defect position): 87 s on 16 vCPUs (Intel Xeon).", "r²SCAN relaxation in a fixed cell, 19 runs (2×2×2 k-mesh): from 15 s (80 atoms, 5 steps) to 3.8 min (79 atoms, spin-polarised, 13 steps) on 16 vCPUs, summing to 31 min.", "r²SCAN single point, 31 runs (79 atoms): from 16 s to 83 s (both of those: 2×2×2 k-mesh, spin-polarised) on 16 vCPUs, summing to 24 min.", "r²SCAN single point, 2 runs (40 atoms): 17 s (16 k-points) and 34 s (32 k-points) on 4 vCPUs (Intel Xeon).", "r²SCAN single point, 4 runs (79 atoms, 2×2×2 k-mesh, spin-polarised): 2.2 to 3.3 min each on 16 vCPUs (Intel Xeon), summing to 11 min.", "Together these used 18 vCPU-hours.", "Its runs, timed or not, include those on the perfect crystal, but not any shared ones behind its element's energy."]}}